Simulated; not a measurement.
{"formula": "KCoVCl6", "space_group": "C2", "property": "effective masses", "method": {"name": "r²SCAN+U+rVV10 without spin–orbit coupling or phonons, as the bare bands' conductivity masses, averaged over each edge's carriers at 300 K", "program": "The DFT code and BoltzTraP2 26.3.1"}, "notes": ["A carrier's mass is the harmonic mean over directions.", "The distance to the next band is the least at one k-point, among the states within 0.1 eV of the edge.", "A density-of-states mass is that of one band with both spins which would hold as many carriers.", "The moments are held in their order, which a real crystal may have lost at 300 K. Another order, even of nearly the same energy, can halve or double a heavy mass.", "Values are capped at 50 mₑ. A heavier mass is only rough, and the interpolation's noise can make it far too light.", "These masses can depend strongly on the U, and with the same U two codes differed by a quarter in one of our tests. Real carriers in such a crystal may hop as small polarons, which are left out.", "Coordinates of k are in the reciprocal axes of the conventional cell.", "The remaining notes are on the crystal's structure and ground state.", "In our tests on five chlorides and bromides, the gap in r²SCAN with a U was up to 1.5 eV too narrow.", "r²SCAN+U+rVV10 can choose the wrong magnetic order, or give one to a crystal that really has none.", "With a U, an order of the d orbitals can distort a crystal far more than it really does."], "caution": "Some of these results are doubtful; see the notes after them.", "structure": {"cell": {"a": 6.27, "b": 10.855, "c": 6.785, "beta": 90.62}, "sites": [["K", "2a", 0, 0, 0], ["Co", "2b", 0, 0.6673, 0.5], ["V", "2b", 0, 0.3324, 0.5], ["Cl", "4c", 0.1222, 0.4975, 0.7073], ["Cl", "4c", 0.1803, 0.1879, 0.7044], ["Cl", "4c", 0.1878, 0.8183, 0.7019]], "relaxed_in": "r²SCAN+U+rVV10 (U = 2.3 eV on Co and 1 eV on V)", "starting_structure": "a calculated one from the Alexandria database"}, "values": {"electron_mass_mₑ": 12, "electron_masses_by_direction_mₑ": {"along a": 7.2, "along b": 11, "along c": "over 50"}, "electron_density_of_states_mass_mₑ": 7.3, "effective_density_of_conduction_states_at_300_K_per_cm3": 4.9e+20, "conduction_bottom_at": "zone-boundary point k = (0, 1, 0)", "distance_to_the_next_conduction_band_of_its_spin_eV": 1.25, "distance_to_the_conduction_bottom_of_the_other_spin_eV": 1.22, "hole_mass_mₑ": 6.6, "hole_masses_by_direction_mₑ": {"at 14° from [10−1]": 5.0, "at 10° from [101]": 7.6, "along b": 8.3}, "hole_density_of_states_mass_mₑ": 3.4, "effective_density_of_valence_states_at_300_K_per_cm3": 1.6e+20, "valence_top_at": "zone-boundary point k = (0, 1, 0)", "distance_to_the_next_valence_band_of_its_spin_eV": 0.05, "distance_to_the_valence_top_of_the_other_spin_eV": 0.54}, "ground_state": {"method": "r²SCAN+U+rVV10", "program": "dft", "energy_above_hull_meV_per_atom": 15, "magnetic_order": "ferrimagnetic", "kind_of_order_is_decided_in_this_method": false}, "notes_on_the_results": {"notes": ["Electrons, whose edge lies at the zone-boundary point k = (0, 1, 0): 7.15 mₑ along a, 10.6 along b and 120 along c, with a harmonic mean of 12.4. Their density-of-states mass, that of one band with both spins which would hold as many carriers as all their valleys do, is 7.25 mₑ. At the edge's own wavevector, the next band of its spin lies 1.40 eV higher. Among the states within 0.1 eV of the edge, that vertical distance falls to about 1.25 eV. The other spin's edge lies about 1.22 eV higher.", "HSE06 puts the valence top at zone-boundary point k = (0.5, 0.5, −0.5), so the holes' masses may differ from these.", "The gap of these bands, 1.46 eV, is well under HSE06's, 2.95, but HSE06 can overstate the gaps of such compounds, so either may be the nearer.", "The remaining notes are on the crystal's structure and ground state.", "The crystal's relaxation began in space group P312 with 9 atoms in the primitive cell, and didn't keep that symmetry.", "The magnetic order is undecided, since the lowest states are too close to rank with confidence.", "The gap depends on the order: in r²SCAN+U+rVV10 and on the same k-points, another state, with opposed spins and no net moment, has a gap that is 0.06 eV wider."], "on_the_method": {"known_error": "We have no test on magnets or on bands as narrow as its electrons' and holes', whose masses depend strongly on the functional and the U, and whose real carriers often hop as small polarons."}}, "run_times": {"this_property": ["r²SCAN+U+rVV10 single point with band energies, 5 runs (9 atoms, 192 k-points, spin-polarised): from 15 s (bands at 1 k-point) to 51 s (bands at 320 k-points) on 16 vCPUs, summing to 2.9 min.", "BoltzTraP2, band interpolation and Boltzmann transport (9 atoms, 3 bands, 327 irreducible k-points): 3 s on 4 vCPUs (Intel Xeon).", "Together these used 46 vCPU-minutes."]}}